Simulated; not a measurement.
{"formula": "Sr2RhHfO6", "space_group": "C2/m", "property": "orbital make-up of the electronic states", "method": {"name": "r²SCAN, with Löwdin's projections of the states", "program": "our DFT code", "known_error": "In our tests on 61 crystals, our DFT code and VASP agreed within 0.05 eV on a centre and 1 point on a share nine times in ten, but another choice of orbitals often changes a share by 10 to 60% of itself, and typically moves a centre by 0.1 eV, or by 0.3 for an early metal's d and 0.7 for a metal's p."}, "notes": ["Our DFT code projects the states on free atoms' orbitals, made orthogonal by Löwdin's method, and our own script averages over energy, so counts and shares are approximate.", "A shell's centre is the mean energy of the middle 80% of its filled states, over all its element's atoms, and its marks are the means around their 10% and 90% points. Its count includes its share of the bonds, so a formally empty shell has one too.", "What a shell has below the lowest energy that is counted, as in the 2s bands of N, O and F, is left out, so its count can be short.", "Energies are from the Fermi level, and states are counted down to −12 eV. A shell may have gaps between its marks, so its centre is a mean and needn't be a level. Weight in a distant band can pull a mark far out, and the centre too.", "Densities of states are of both spins, and are converged to about 5%, except beside narrow peaks and in dips. Those at the Fermi level are averaged over about 0.1 eV, so beside a steep edge they take in its tail.", "The rest of the states lies in shells that aren't named, such as most elements' outer s, or in no orbital, as between the atoms. Most metals' empty p shells aren't projected on, so their neighbours' counts and shares take in part of that weight.", "The empty d shell of Sr is projected on for the shares, and not for the counts.", "The d shell of Sr is wide enough to take in part of the neighbours' states, so its weight at the Fermi level can be too high.", "These states are calculated without spin–orbit coupling, which would split Hf 5d.", "The remaining notes are on the crystal's structure and ground state.", "Without a U, r²SCAN can turn an insulating oxide or halide with moments into a metal.", "The magnetic orders were compared without spin–orbit coupling, which is strong on Rh, and can change which is lowest.", "r²SCAN can give a metal moments that are too large, or that the real one lacks, and can choose the wrong order."], "values": {"filled_shells": {"Rh 4d": {"electrons_per_atom": 6.9, "centre_eV": -3.47, "lower_mark_eV": -6.1, "upper_mark_eV": -0.3}, "Hf 5d": {"electrons_per_atom": 1.9, "centre_eV": -4.18, "lower_mark_eV": -6.0, "upper_mark_eV": -2.0}, "O 2p": {"electrons_per_atom": 5.0, "centre_eV": -3.32, "lower_mark_eV": -5.7, "upper_mark_eV": -1.4}}, "states_at_the_fermi_level_per_eV_per_atom": 0.38, "mean_states_per_eV_per_atom_in_ranges_from_the_fermi_level": {"−1.5 to 0 eV": 0.37, "−0.3 to 0 eV": 0.41, "0 to 0.3 eV": 0.33, "0 to 1.5 eV": 0.067}, "shares_at_the_fermi_level_percent": {"Rh 4d": 54, "O 2p": 40, "Sr 4d": 3, "Hf 5d": 1, "the rest": 2}, "states_at_the_fermi_level_per_eV_per_atom_of_its_element": {"Sr 4d": 0.048, "Rh 4d": 2.08, "Hf 5d": 0.026, "O 2p": 0.26}}, "structure": {"cell": {"a": 9.782, "b": 5.649, "c": 5.696, "beta": 125.46}, "sites": [["Sr", "4i", 0.2511, 0, 0.7546], ["Rh", "2a", 0, 0, 0], ["Hf", "2d", 0, 0.5, 0.5], ["O", "4i", 0.2453, 0, 0.2998], ["O", "8j", 0.0287, 0.2461, 0.7829]], "relaxed_in": "r²SCAN", "starting_structure": "a calculated one, made by putting other elements into a structure from the Materials Project or the Crystallography Open Database and relaxing it with the learned potential PET-OMat"}, "ground_state": {"method": "r²SCAN", "program": "our DFT code", "energy_above_hull_meV_per_atom": 0, "magnetic_order": "ferromagnetic"}, "notes_on_the_results": {"notes": ["Within 1.5 eV of the Fermi level the density of states, per eV and atom and averaged over about 0.1 eV, is highest (0.55) at −0.40 eV. It stays above half of that from −0.93 to +0.23 eV. Within 1.5 eV of the Fermi level it is lowest (0.000) at +1.20 eV."]}, "run_times": {"this_property": ["Our DFT code, r²SCAN single point with density of states, 2 runs (10 atoms, 9×9×9 k-mesh, 16×16×16 k-mesh for the density of states, spin-polarised): 1.7 to 1.8 min each on 16 vCPUs (AMD EPYC).", "Of these, the runs added for the analysis of the shells (methods run: r²SCAN) used 29 vCPU-minutes.", "Of these, the runs added for the analysis of the Fermi level (methods run: r²SCAN) used 27 vCPU-minutes.", "A calculation may also rest on runs that weren't added for it."]}}